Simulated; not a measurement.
{"material": "LaB₆ on AlN(000-1)", "family": "contacts to nitride semiconductors", "design": {"semiconductor": "AlN", "face": "(000-1)", "contact": "LaB6"}, "name": "LaB₆ on AlN(000-1)", "semiconductor": "AlN", "semiconductor_face": "(000-1)", "contact": "LaB6", "contact_structure": "relaxed from COD 2104747", "contact_space_group": "Pm-3m", "spin": "none, so any magnetic order is left out", "terminating_element": null, "segregated_element": null, "method": "Periodic cells of alternating semiconductor and contact, each with two interfaces and its own orientation of the contact, which takes the strain. The learned potential PET-MAD chose each cell's endings and arrangement. Our DFT code then relaxed all but the semiconductor's middle in r²SCAN (PAW, 480 eV). A barrier joins r²SCAN's Fermi level to the bulk's HSE06 band edges through the electrostatic potential in that middle, with spin–orbit coupling in the valence edge. It is the named face's, and the interface energy is the mean of that face's and the opposite one's. The interface energy is against the bulk semiconductor and the strained contact, whose strain energy is the learned potential's, at the chemical potentials given, and against the pure element for any added atoms. A relaxation has settled once its forces are under 0.12 eV/Å and the next step promises under 0.03 eV, or once they are under 0.35 eV/Å and two steps have gained under 0.03 eV.", "check_against_measurements": {"summary": "This method failed its comparison with measurements on such contacts. Against published electron barriers of 13 contacts on GaN and AlN, it was 1.16 eV off (root mean square), though studies of n-type and p-type layers differ by more than that among themselves. Within one study, the difference between two contacts was 1.00 eV off, which is worse than the 0.42 eV of predicting none. AlGaN₂, BN, most compounds and interface energies are unchecked. That comparison came before the search was made to favour stoichiometric faces, and a rerun of most of its cases was still worse than predicting none. The calculated gaps of GaN and AlN are 3.15 and 5.61 eV, against a measured 3.43 (Liu et al., MRS Proceedings) and 6.02 (Physical Review B 82, 075208, 2010). So these values are this method's, and aren't known to be a real contact's.", "properties": {}}, "notes": ["with one cell, the barrier is that of the arrangement found, and another search could give a different one", "on this polar face the barrier is rough, as the potential's slope in the semiconductor's middle is followed in a straight line to the face", "every interface is clean and at 0 K; the search lets the outer 3 to 4 Å of each crystal mix, which for a reactive metal can take up most or all of the contact, as that may be only 11 Å thick", "the search is short and can miss the lowest arrangement, and the barriers have no image lowering or band bending", "the k-mesh is shifted to leave out the zone's centre, so states at a band's very edge aren't sampled; a negative barrier means that the Fermi level lies in the band, and its size is rough", "VASP supplied the band edges' small steps from the k-mesh to the true extrema, and the spin–orbit shift", "the search could add or remove outer atoms, so the element that meets the contact needn't be the one that usually ends this face"], "caution": "Some of these results are doubtful; see the notes after them.", "electron_barrier_eV": 2.58, "hole_barrier_eV": 3.03, "hse06_band_gap_eV": 5.61, "interface_energy_J_per_m2": 1.96, "values_are": "means over the cells", "cells_without_a_result": 0, "barrier_standard_error_eV": 0.27, "barrier_standard_error_is": "from the 0.27 eV by which such a contact's cells usually scatter", "chemical_potentials_against_the_elements_eV": {"Al": -1.63, "N": -1.63, "La": -2.2, "B": -0.37}, "cells": [{"contact_face": "(111)", "contact_strains_percent": [5.8, 5.8], "area_angstrom2": 33.4, "formula": "Al36B36La6N39", "electron_barrier_eV": 2.58, "hole_barrier_eV": 3.03, "interface_energy_J_per_m2": 1.96, "rough_electron_barrier_at_the_opposite_face_eV": 1.09, "k_mesh": [6, 6, 1], "largest_force_eV_per_angstrom": 0.048, "relaxation_settled": true, "thickest_mixed_layer_angstrom": 0.0, "contact_atoms": 42, "contact_atoms_over_3.6_angstrom_from_the_semiconductors": 28, "structure_from_the_learned_potential": {"lattice_angstrom": [[6.212, 0.0, 0.0], [3.106, 5.38, 0.0], [-3.114, -1.79, 37.504]], "species": ["B", "B", "B", "La", "B", "B", "B", "B", "B", "B", "La", "B", "B", "B", "N", "N", "N", "Al", "Al", "Al", "Al", "N", "N", "N", "N", "Al", "Al", "Al", "Al", "N", "N", "N", "N", "Al", "Al", "Al", "Al", "N", "N", "N", "N", "Al", "Al", "Al", "Al", "N", "N", "N", "N", "Al", "Al", "Al", "Al", "N", "N", "N", "N", "Al", "Al", "Al", "Al", "N", "N", "N", "N", "Al", "Al", "Al", "Al", "N", "N", "N", "N", "Al", "Al", "Al", "Al", "N", "N", "N", "N", "Al", "Al", "Al", "Al", "N", "N", "N", "N", "B", "B", "B", "La", "B", "B", "B", "La", "B", "B", "B", "B", "B", "B", "B", "B", "B", "La", "B", "B", "B", "B", "B", "B", "La", "B", "B", "B"], "cartesian_positions_angstrom": [[2.465, 1.427, -16.214], [4.662, 5.23, -16.213], [6.857, 1.428, -16.212], [7.788, 4.451, -15.712], [5.579, 2.166, -15.283], [3.746, 2.166, -15.284], [4.661, 3.75, -15.285], [4.663, 1.656, -13.862], [5.556, 3.209, -13.861], [3.767, 3.208, -13.861], [1.557, 0.895, -13.454], [4.659, 0.367, -12.724], [2.648, 3.854, -12.723], [6.671, 3.852, -12.723], [9.053, 5.228, -12.126], [6.48, 5.226, -12.126], [7.765, 2.997, -12.126], [6.243, 5.362, -10.275], [9.29, 5.363, -10.277], [7.766, 2.723, -10.276], [4.66, 2.69, -9.732], [1.554, 0.896, -9.763], [4.66, 0.876, -9.618], [3.089, 3.597, -9.618], [6.232, 3.596, -9.617], [1.553, 0.896, -7.794], [4.66, 0.853, -7.698], [6.25, 3.608, -7.698], [3.069, 3.608, -7.699], [4.66, 2.689, -7.253], [3.091, 0.009, -7.163], [1.554, 2.671, -7.163], [0.016, 0.008, -7.163], [0.01, 0.005, -5.249], [7.766, 2.679, -5.249], [6.204, 5.385, -5.249], [4.66, 2.69, -5.27], [4.659, 0.9, -4.706], [6.208, 3.583, -4.706], [1.553, 0.896, -4.679], [3.11, 3.583, -4.706], [4.659, 0.897, -2.781], [6.212, 3.586, -2.781], [1.553, 0.897, -2.781], [3.106, 3.586, -2.781], [0.0, 0.0, -2.193], [7.765, 2.69, -2.193], [6.212, 5.38, -2.193], [4.659, 2.69, -2.193], [0.0, 0.0, -0.294], [7.765, 2.69, -0.294], [6.212, 5.38, -0.294], [4.659, 2.69, -0.294], [4.659, 0.897, 0.294], [6.212, 3.586, 0.294], [1.553, 0.897, 0.294], [3.106, 3.586, 0.294], [4.659, 0.897, 2.193], [6.212, 3.586, 2.193], [1.553, 0.897, 2.193], [3.106, 3.586, 2.193], [0.0, 0.0, 2.781], [7.765, 2.69, 2.781], [6.212, 5.38, 2.781], [4.659, 2.69, 2.781], [0.005, 0.002, 4.674], [7.766, 2.686, 4.674], [6.209, 5.382, 4.674], [4.66, 2.69, 4.676], [4.659, 0.892, 5.271], [6.216, 3.588, 5.27], [1.553, 0.896, 5.307], [3.103, 3.588, 5.271], [4.659, 0.883, 7.151], [3.094, 3.593, 7.152], [6.224, 3.594, 7.151], [1.554, 0.897, 7.215], [4.659, 2.69, 7.707], [6.229, 5.369, 7.806], [9.301, 5.37, 7.806], [7.765, 2.709, 7.807], [4.66, 2.689, 9.554], [3.102, 0.003, 9.696], [0.008, 0.002, 9.695], [1.556, 2.682, 9.697], [1.554, 0.895, 10.216], [6.157, 3.552, 10.293], [4.661, 0.961, 10.294], [3.164, 3.552, 10.296], [5.722, 3.304, 11.751], [4.659, 1.463, 11.752], [3.6, 3.304, 11.753], [1.555, 0.887, 12.619], [4.659, 0.146, 12.912], [6.86, 3.962, 12.914], [2.458, 3.961, 12.914], [4.666, 2.68, 14.279], [7.765, 3.43, 14.34], [6.851, 5.013, 14.343], [8.678, 5.012, 14.341], [1.549, 1.952, 15.278], [0.638, 0.378, 15.279], [2.463, 0.376, 15.281], [4.654, 5.236, 16.682], [2.455, 1.428, 16.682], [6.851, 1.43, 16.682], [7.788, 4.433, 17.092], [4.651, 3.739, 17.552], [3.751, 2.181, 17.553], [5.554, 2.18, 17.553], [4.653, 1.655, 18.981], [5.557, 3.221, 18.981], [3.748, 3.222, 18.983], [1.576, 0.845, 19.441], [4.652, 0.162, 19.876], [6.849, 3.969, 19.877], [2.457, 3.968, 19.879]]}, "structure_relaxed_in_r2scan": {"lattice_angstrom": [[6.212, 0.0, 0.0], [3.106, 5.38, 0.0], [-3.116, -1.8, 37.519]], "species": ["B", "B", "B", "La", "B", "B", "B", "B", "B", "B", "La", "B", "B", "B", "N", "N", "N", "Al", "Al", "Al", "Al", "N", "N", "N", "N", "Al", "Al", "Al", "Al", "N", "N", "N", "N", "Al", "Al", "Al", "Al", "N", "N", "N", "N", "Al", "Al", "Al", "Al", "N", "N", "N", "N", "Al", "Al", "Al", "Al", "N", "N", "N", "N", "Al", "Al", "Al", "Al", "N", "N", "N", "N", "Al", "Al", "Al", "Al", "N", "N", "N", "N", "Al", "Al", "Al", "Al", "N", "N", "N", "N", "Al", "Al", "Al", "Al", "N", "N", "N", "N", "B", "B", "B", "La", "B", "B", "B", "La", "B", "B", "B", "B", "B", "B", "B", "B", "B", "La", "B", "B", "B", "B", "B", "B", "La", "B", "B", "B"], "cartesian_positions_angstrom": [[2.459, 1.421, -16.271], [4.655, 5.224, -16.272], [6.851, 1.42, -16.272], [7.774, 4.485, -15.786], [5.566, 2.165, -15.379], [3.746, 2.164, -15.373], [4.658, 3.738, -15.379], [4.658, 1.649, -13.944], [5.558, 3.209, -13.944], [3.757, 3.21, -13.944], [1.555, 0.897, -13.499], [4.66, 0.229, -12.88], [2.527, 3.921, -12.88], [6.791, 3.92, -12.88], [9.079, 5.242, -12.14], [6.45, 5.241, -12.141], [7.764, 2.965, -12.141], [6.235, 5.366, -10.33], [9.295, 5.366, -10.33], [7.765, 2.716, -10.33], [4.659, 2.69, -9.863], [1.553, 0.897, -9.738], [4.659, 0.887, -9.63], [3.098, 3.591, -9.63], [6.22, 3.591, -9.63], [1.553, 0.897, -7.82], [4.659, 0.868, -7.731], [6.237, 3.601, -7.731], [3.081, 3.601, -7.731], [4.659, 2.69, -7.203], [3.096, 0.006, -7.162], [1.553, 2.678, -7.162], [0.01, 0.006, -7.162], [0.007, 0.004, -5.263], [7.765, 2.682, -5.263], [6.205, 5.383, -5.263], [4.659, 2.69, -5.276], [4.659, 0.899, -4.691], [6.21, 3.585, -4.691], [1.553, 0.896, -4.675], [3.108, 3.585, -4.691], [4.659, 0.897, -2.781], [6.212, 3.586, -2.781], [1.553, 0.897, -2.781], [3.106, 3.586, -2.781], [0.0, 0.0, -2.193], [7.765, 2.69, -2.193], [6.212, 5.38, -2.193], [4.659, 2.69, -2.193], [0.0, 0.0, -0.294], [7.765, 2.69, -0.294], [6.212, 5.38, -0.294], [4.659, 2.69, -0.294], [4.659, 0.897, 0.294], [6.212, 3.586, 0.294], [1.553, 0.897, 0.294], [3.106, 3.586, 0.294], [4.659, 0.897, 2.193], [6.212, 3.586, 2.193], [1.553, 0.897, 2.193], [3.106, 3.586, 2.193], [0.0, 0.0, 2.781], [7.765, 2.69, 2.781], [6.212, 5.38, 2.781], [4.659, 2.69, 2.781], [0.004, 0.002, 4.685], [7.765, 2.686, 4.685], [6.208, 5.382, 4.685], [4.659, 2.69, 4.689], [4.659, 0.892, 5.256], [6.216, 3.589, 5.256], [1.553, 0.897, 5.293], [3.102, 3.589, 5.257], [4.659, 0.883, 7.155], [3.094, 3.593, 7.155], [6.224, 3.594, 7.155], [1.553, 0.897, 7.225], [4.659, 2.69, 7.677], [6.229, 5.37, 7.776], [9.301, 5.37, 7.776], [7.765, 2.709, 7.776], [4.659, 2.69, 9.54], [3.106, 0.001, 9.7], [0.001, 0.0, 9.699], [1.554, 2.69, 9.7], [1.553, 0.897, 10.186], [6.154, 3.553, 10.26], [4.659, 0.965, 10.261], [3.165, 3.553, 10.261], [5.668, 3.274, 11.766], [4.66, 1.525, 11.767], [3.652, 3.274, 11.767], [1.552, 0.894, 12.588], [4.658, 0.15, 12.876], [6.861, 3.961, 12.873], [2.459, 3.959, 12.876], [4.668, 2.692, 14.329], [7.763, 3.428, 14.308], [6.85, 5.009, 14.309], [8.678, 5.01, 14.308], [1.547, 1.944, 15.214], [0.644, 0.372, 15.211], [2.457, 0.367, 15.214], [4.654, 5.225, 16.642], [2.454, 1.417, 16.643], [6.852, 1.418, 16.642], [7.76, 4.475, 17.071], [4.648, 3.732, 17.486], [3.748, 2.164, 17.486], [5.556, 2.16, 17.486], [4.652, 1.636, 18.936], [5.559, 3.209, 18.931], [3.743, 3.21, 18.936], [1.531, 0.878, 19.358], [4.651, 0.148, 19.808], [6.846, 3.952, 19.809], [2.454, 3.953, 19.808]]}}], "notes_on_the_results": {"known_limit": "This design's search didn't favour stoichiometric faces.", "notes": ["in cell 1 the two interfaces together hold much more N than the semiconductor's formula gives, as the search could add and remove atoms; a real contact with less N to draw on could have another barrier", "the chemical potentials given are in the middle of the range that the two crystals allow; the search could add or remove atoms at those, as if from a reservoir, and the interface energy includes what that gained; had the two crystals been their only source, with pure elements left over, the same cells would give about 3.1 J/m², or less if those elements reacted in turn"]}, "run_times": ["structure search with the learned potential PET-MAD (117 atoms): 618 s on 16 vCPUs (AMD EPYC).", "r²SCAN relaxation in our DFT code (117 atoms): 193 s on 16 vCPUs (AMD EPYC).", "r²SCAN single point in our DFT code (117 atoms): 222 s on 16 vCPUs (AMD EPYC)."]}